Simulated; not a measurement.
{"formula": "La16Al13", "space_group": "P-62m", "property": "magnetic moments under pressure", "method": {"name": "r²SCAN, from cells of slightly less and more volume with the shape and atoms relaxed, at 0 K", "program": "dft", "known_error": "In our tests of r²SCAN on three strongly magnetic metals, the net moment's fall with pressure was within 12% of the measured one in two of them, but three times too small in YFe₂, and in 29 crystals whose d ln m/d ln V was 1 or more, another meta-GGA found no magnetic order in half, and typically differed by a factor of two in the rest."}, "caution": "Some of these results are doubtful; see the notes after them.", "structure": {"cell": {"a": 9.184, "c": 11.231}, "sites": [["La", "3f", 0.263, 0, 0], ["La", "3g", 0.7712, 0, 0.5], ["La", "4h", "1/3", "2/3", 0.3364], ["La", "6i", 0.6116, 0, 0.1643], ["Al", "2c", "1/3", "2/3", 0], ["Al", "2e", 0, 0, 0.2371], ["Al", "3g", 0.4206, 0, 0.5], ["Al", "6i", 0.2849, 0, 0.2907]], "relaxed_in": "r²SCAN", "starting_structure": "a measured one from the Crystallography Open Database"}, "values": {"log_moment_slope_with_log_volume": 9.84, "hydrostatic_bulk_modulus_GPa": 44.7}, "ground_state": {"method": "r²SCAN", "program": "dft", "energy_above_hull_meV_per_atom": 5, "magnetic_order": "ferrimagnetic", "kind_of_order_is_decided_in_this_method": false}, "notes_on_the_results": {"notes": ["With 2% less and more volume (steps of 0.02 in ln V), and the shape and atoms relaxed, in the same magnetic order, the pressure changes by +0.93 and −0.86 GPa, which is a bulk modulus of 44.7 GPa. Each 1% of volume changes a by 0.32% and c by 0.35%.", "The integral of the spin density's size, which is 0.14 μB per atom, changes by −20.75% when squeezed and by +18.60% when stretched, so d ln m/d ln V is 9.84. The net moment changes by −0.154 and +0.122 μB per formula unit.", "Its elastic constants didn't settle whether the structure is mechanically stable, and these results are for it with its symmetry kept.", "The remaining notes are on the crystal's structure and ground state.", "The magnetic order is undecided, since the lowest states are too close to rank with confidence. DFT often gives a metal weak moments that the real one lacks, so this one's may not be real."]}, "run_times": {"this_property": ["r²SCAN relaxation in a fixed cell, 5 runs (29 atoms, 180 k-points, spin-polarised): from 4.2 min (2 steps) to 7.1 min (3 steps) on 16 vCPUs (AMD EPYC), summing to 30 min."]}}